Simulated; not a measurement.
{"formula": "La3InSe6", "space_group": "Cmc2_1", "property": "orbital make-up of the electronic states", "method": {"name": "r²SCAN+rVV10, with Löwdin's projections of the states", "program": "our DFT code", "known_error": "In our tests on 61 crystals, our DFT code and VASP agreed within 0.05 eV on a centre and 1 point on a share nine times in ten, but another choice of orbitals often changes a share by 10 to 60% of itself, and typically moves a centre by 0.1 eV, or by 0.3 for an early metal's d and 0.7 for a metal's p."}, "notes": ["Our DFT code projects the states on free atoms' orbitals, made orthogonal by Löwdin's method, and our own script averages over energy, so counts and shares are approximate.", "A shell's centre is the mean energy of the middle 80% of its filled states, over all its element's atoms, and its marks are the means around their 10% and 90% points. Its count includes its share of the bonds, so a formally empty shell has one too.", "Energies are from the valence-band top, and states are counted down to −12 eV, or −17 for La 5d, In 5s, In 5p and Se 4p. A shell may have gaps between its marks, so its centre is a mean and needn't be a level. Weight in a distant band can pull a mark far out, and the centre too.", "The shares of the highest filled and the lowest empty state are means over any states that are degenerate with them. Those within 0.3 eV can differ, since a flatter band nearby can outweigh that state.", "The rest of the states lies in shells that aren't named, such as most elements' outer s, or in no orbital, as between the atoms. Most metals' empty p shells aren't projected on, so their neighbours' counts and shares take in part of that weight.", "The d shell of La is wide enough to take in part of the neighbours' states, so its weight in the filled states can be too high.", "The f shell of La is empty in the free atom, so its count is mixed in from other states, and its weight in the filled states depends much on the projection.", "r²SCAN puts the empty f levels of La too low, so their share of the lowest empty states can be too high.", "These states are calculated without spin–orbit coupling, which would split In 5p and Se 4p.", "The remaining notes are on the crystal's structure and ground state.", "The gap in r²SCAN+rVV10 is typically 20 to 30% too narrow, by our tests."], "caution": "The crystal's structure or ground state is in some doubt; see the notes after the results.", "structure": {"cell": {"a": 11.665, "b": 14.487, "c": 7.104}, "sites": [["La", "4a", 0, 0.0991, 0], ["La", "8b", 0.1852, 0.4011, 0.0869], ["In", "4a", 0, 0.3006, 0.6232], ["Se", "4a", 0, 0.2793, 0.2651], ["Se", "4a", 0, 0.4656, 0.7785], ["Se", "8b", 0.1617, 0.0293, 0.2925], ["Se", "8b", 0.1713, 0.2331, 0.8114]], "relaxed_in": "r²SCAN+rVV10", "starting_structure": "a calculated one from the Open Quantum Materials Database"}, "values": {"filled_shells": {"La 5d": {"electrons_per_atom": 1.7, "centre_eV": null, "lower_mark_eV": null, "upper_mark_eV": -0.8}, "La 4f": {"electrons_per_atom": 0.2, "centre_eV": -1.04, "lower_mark_eV": -3.7, "upper_mark_eV": -0.2}, "In 5s": {"electrons_per_atom": 1.0, "centre_eV": -5.84, "lower_mark_eV": -12.2, "upper_mark_eV": -4.0}, "In 5p": {"electrons_per_atom": 1.6, "centre_eV": null, "lower_mark_eV": null, "upper_mark_eV": -1.4}, "Se 4p": {"electrons_per_atom": 4.6, "centre_eV": -1.65, "lower_mark_eV": -3.4, "upper_mark_eV": -0.4}}, "shares_within_0.3_eV_of_the_valence_band_top_percent": {"Se 4p": 87, "La 5d": 6, "La 4f": 5, "the rest": 3}, "shares_within_0.3_eV_of_the_conduction_band_bottom_percent": {"La 5d": 44, "In 5s": 19, "Se 4p": 15, "La 4f": 11, "In 5p": 3, "the rest": 8}, "shares_of_the_highest_filled_state_percent": {"Se 4p": 88, "La 4f": 7, "La 5d": 2, "the rest": 2}, "shares_of_the_lowest_empty_state_percent": {"La 5d": 43, "In 5s": 25, "Se 4p": 16, "La 4f": 6, "In 5p": 2, "the rest": 8}}, "ground_state": {"method": "r²SCAN+rVV10", "program": "our DFT code", "energy_above_hull_meV_per_atom": 29, "magnetic_order": "none"}, "notes_on_the_results": {"notes": ["Part of La 5d lies far down, among the s bands, which pull its lower mark down to −10.7 eV, and can pull its centre too, which comes out at −2.70 eV, so neither is given as a value.", "Part of In 5p lies far down, among the s bands, which pull its lower mark down to −12.3 eV, and can pull its centre too, which comes out at −4.94 eV, so neither is given as a value.", "The remaining notes are on the crystal's structure and ground state.", "The crystal lies 29 meV per atom above another structure of this formula, one built by analogy with a form of Pr₃InSe₆, in space group Pnnm."]}, "run_times": {"this_property": ["Our DFT code, r²SCAN+rVV10 single point with density of states (20 atoms, 36 k-points, 288-point k-mesh for the density of states): 2.1 min on 16 vCPUs (AMD EPYC)."]}}